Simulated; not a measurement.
{"formula": "CaMoO4", "space_group": "I4_1/a", "property": "phonon spectrum", "method": {"name": "harmonic phonons by finite displacements in r²SCAN", "program": "The DFT code for the forces and phonopy 4.13 for the interpolation, with our own scripts for the force constants and sums", "known_error": "In our tests of r²SCAN on insulators without moments, the highest optical frequency at Γ, without any longitudinal shift, was typically 1.3% from the measured one (91 crystals) and the entropy at 298 K 1.2% (62), with nine in ten within about 6 and 4%, but one soft polar mode was 30% too low."}, "notes": ["The force constants are from frozen waves at 4 distinct wavevectors, on a superlattice that is at least 10 Å across.", "The LO–TO splitting is from Born charges and ε∞ found by perturbation theory with r²SCAN.", "The optical frequencies at Γ are without the shift of the longitudinal modes.", "The sums over the modes are given whether or not the crystal survives to each temperature, and leave out anharmonicity and thermal expansion.", "An instability between the calculated wavevectors could be missed, as could a weak one to a uniform strain.", "The Debye temperature is that of a Debye spectrum with the same mean frequency, and can lie far from the usual one, which rests on the sound waves.", "The dispersion's lines are in the reciprocal axes of the conventional cell, and run from Γ up to the wave that doubles the primitive cell. A point with * is interpolated, which is least sure for the lowest branches, and can make a real mode imaginary. At ζ = 0 the longitudinal modes have their shift for that direction.", "Wavevectors q are in the reciprocal axes of the conventional cell.", "The remaining notes are on the crystal's structure and ground state.", "In a wide-gap oxide of Ti, V, Nb, Ta, Mo or W, the gap in r²SCAN is typically 0 to 15% below the measured edge of absorption, by our tests."], "caution": "The crystal's structure or ground state is in some doubt; see the notes after the results.", "structure": {"origin_choice": 2, "cell": {"a": 5.226, "c": 11.383}, "sites": [["Ca", "4a", 0, 0.25, 0.125], ["Mo", "4b", 0, 0.25, 0.625], ["O", "16f", 0.1506, 0.0075, 0.7097]], "relaxed_in": "r²SCAN", "starting_structure": "a measured one from the Crystallography Open Database"}, "values": {"has_imaginary_modes": false, "highest_frequency_cm-1": 916, "optical_frequencies_at_gamma_cm-1": [113, 147, 147, 151, 151, 192, 192, 192, 204, 204, 212, 217, 249, 266, 273, 273, 315, 315, 322, 329, 397, 405, 405, 428, 430, 777, 797, 797, 798, 798, 849, 893, 895], "highest_longitudinal_frequency_at_gamma_cm-1": 916, "frequencies_at_zone_boundary_cm-1": {"q = (0, 0, 1)": [72, 72, 99, 99, 106, 106, 161, 161, 192, 192, 202, 202, 207, 207, 226, 226, 229, 229, 338, 338, 347, 347, 373, 373, 407, 407, 420, 420, 773, 773, 822, 822, 872, 872, 898, 898], "q = (1/2, 0, 1/2)": [78, 91, 106, 132, 137, 138, 166, 166, 176, 176, 200, 207, 210, 218, 223, 240, 250, 283, 287, 316, 329, 358, 362, 384, 401, 412, 413, 421, 778, 785, 801, 811, 833, 893, 898, 909], "q = (1/2, 1/2, 0)": [101, 101, 123, 123, 130, 130, 159, 159, 188, 188, 196, 196, 208, 208, 228, 228, 268, 268, 310, 310, 339, 339, 377, 377, 389, 389, 418, 418, 790, 790, 813, 813, 854, 854, 900, 900]}, "dispersion_cm-1": {"(ζ, 0, 0)": {"ζ = 0": [0, 0, 0, 113, 147, 147, 151, 158, 192, 192, 192, 204, 212, 217, 249, 262, 266, 273, 273, 315, 322, 329, 360, 397, 405, 405, 428, 430, 777, 797, 798, 798, 849, 893, 895, 916], "ζ = 1/2*": [77, 87, 112, 129, 135, 147, 147, 159, 187, 198, 198, 200, 210, 212, 221, 247, 247, 256, 306, 321, 327, 362, 365, 385, 397, 403, 413, 423, 778, 788, 798, 812, 832, 892, 900, 909], "ζ = 1": [72, 72, 99, 99, 106, 106, 161, 161, 192, 192, 202, 202, 207, 207, 226, 226, 229, 229, 338, 338, 347, 347, 373, 373, 407, 407, 420, 420, 773, 773, 822, 822, 872, 872, 898, 898]}, "(ζ, ζ, 0)": {"ζ = 0": [0, 0, 0, 113, 147, 147, 151, 158, 192, 192, 192, 204, 212, 217, 249, 262, 266, 273, 273, 315, 322, 329, 360, 397, 405, 405, 428, 430, 777, 797, 798, 798, 849, 893, 895, 916], "ζ = 1/4*": [65, 66, 110, 121, 134, 145, 154, 167, 183, 187, 198, 202, 221, 226, 232, 248, 250, 278, 290, 302, 319, 347, 381, 383, 387, 404, 411, 430, 790, 793, 803, 810, 827, 892, 900, 902], "ζ = 1/2": [101, 101, 123, 123, 130, 130, 159, 159, 188, 188, 196, 196, 208, 208, 228, 228, 268, 268, 310, 310, 339, 339, 377, 377, 389, 389, 418, 418, 790, 790, 813, 813, 854, 854, 900, 900]}, "(0, 0, ζ)": {"ζ = 0": [0, 0, 0, 113, 147, 147, 151, 151, 192, 192, 199, 204, 204, 212, 217, 266, 273, 273, 315, 315, 318, 322, 329, 397, 405, 405, 428, 443, 797, 797, 798, 798, 849, 893, 895, 899], "ζ = 1/2*": [42, 42, 71, 114, 123, 123, 161, 161, 183, 187, 187, 212, 212, 217, 222, 245, 245, 249, 322, 336, 336, 339, 344, 386, 406, 406, 424, 436, 780, 780, 815, 815, 856, 886, 896, 900], "ζ = 1": [72, 72, 99, 99, 106, 106, 161, 161, 192, 192, 202, 202, 207, 207, 226, 226, 229, 229, 338, 338, 347, 347, 373, 373, 407, 407, 420, 420, 773, 773, 822, 822, 872, 872, 898, 898]}}, "density_of_states": {"bin_width_cm-1": 50, "percent_of_modes": [0, 5, 11, 14, 14, 6, 8, 10, 9, 0, 0, 0, 0, 0, 0, 7, 6, 6, 3]}, "mean_frequency_cm-1": 377, "mean_frequency_by_element_cm-1": {"Ca": 200, "Mo": 287, "O": 443}, "debye_temperature_of_the_mean_frequency_K": 722, "widest_gap_cm-1": 330, "branch_groups": [{"branches": 28, "range_cm-1": [0, 443], "kinetic_energy_percent": {"O": 62, "Ca": 21, "Mo": 17}}, {"branches": 8, "range_cm-1": [773, 916], "kinetic_energy_percent": {"O": 85, "Mo": 15}}], "zero_point_energy_meV_per_atom": 70.0, "vibrational_free_energy_meV_per_atom": {"50 K": 70, "100 K": 68, "200 K": 59, "298 K": 42, "600 K": -46, "1000 K": -217}, "vibrational_entropy_J_per_K_mol_atoms": {"50 K": 1.2, "100 K": 5.0, "200 K": 13.3, "298 K": 20.1, "600 K": 34.8, "1000 K": 46.8}, "isochoric_heat_capacity_J_per_K_mol_atoms": {"50 K": 2.9, "100 K": 8.6, "200 K": 15.3, "298 K": 18.7, "600 K": 22.8, "1000 K": 24.1}, "isochoric_specific_heat_at_298_K_J_per_g_K": 0.561, "mean_on_site_force_constant_N_per_m": {"Ca": 105, "Mo": 911, "O": 252}, "rms_displacement_along_one_axis_at_298_K_Å": {"Ca": 0.085, "Mo": 0.075, "O": 0.097}, "rms_displacement_along_one_axis_at_0_K_Å": {"Ca": 0.048, "Mo": 0.035, "O": 0.06}, "rms_displacement_by_axis_at_298_K_Å": {"Ca": {"c": 0.084, "perpendicular to c": 0.086}, "Mo": {"c": 0.085, "perpendicular to c": 0.07}, "O": {"c": 0.098, "perpendicular to c": 0.096}}}, "measured": ["The measured heat capacity is 19.05 J/(K·mol of atoms), at 298.15 K, by low-temperature calorimetry (quoted by Gamsjäger and Wiessner, Monatshefte für Chemie, 2018).", "The measured standard entropy is 20.37 J/(K·mol of atoms), at 298.15 K, by low-temperature calorimetry (quoted by Gamsjäger and Wiessner, Monatshefte für Chemie, 2018).", "The measured highest Raman-active phonon that isn't an LO mode is 879 cm⁻¹, by Raman scattering, on a single crystal (Frank et al., Crystals, 2019).", "A measured heat capacity is at constant pressure, and so tends to lie above one at constant volume. It also includes any share of the spins and of the conduction electrons.", "A measured entropy includes any share of the spins and of the conduction electrons, and what expansion adds, which a value at a fixed volume leaves out.", "A measured frequency includes anharmonicity, which a harmonic one leaves out, and a mode that the measurement doesn't see can lie higher.", "Measured: Debye temperature 432.8 K (298 K, from elastic constants, Hill average from single-crystal elastic constants, ultrasonic pulse).", "Measured: heat capacity 114.3 J/(mol K) (298.15 K, low-temperature calorimetry).", "Measured: heat capacity 114.3 J/(mol K) (single crystal, 298 K).", "Measured: heat capacity 117.04 J/(mol K) (298 K).", "Measured: highest zone-centre phonon 880 cm⁻¹ (scheelite, powder, Raman).", "Measured: standard entropy 121.7 J/(mol K) (298.15 K, low-temperature heat capacity).", "Measured: standard entropy 28.6 cal/(mol K) (298 K).", "Measured: standard entropy 20.43 J/(K·mol of atoms) (298.15 K, evaluated compilation)."], "ground_state": {"method": "r²SCAN", "program": "dft", "energy_above_hull_meV_per_atom": 0, "magnetic_order": "none"}, "notes_on_the_results": {"notes": ["The zone's boundary is listed only where a wave doubles the cell. The softest mode there has 57% of its kinetic energy on Mo, 29% on O and 14% on Ca, and moves the atoms mostly perpendicular to c. Mo moves furthest.", "The remaining notes are on the crystal's structure and ground state.", "Learned potentials relaxed some other structures of this formula and put them higher, and DFT didn't calculate them, so one may still be lower."]}, "run_times": {"this_property": ["r²SCAN single point, 43 runs: from 9 s (12 atoms, 72 k-points) to 2.0 min (24 atoms, 36 k-points) on 4 vCPUs (Intel Xeon), summing to 43 min.", "r²SCAN DFPT permittivity and Born charges with their ground state (12 atoms, 75 k-points): 57 s on 16 vCPUs (Intel Xeon).", "phonopy, phonon spectrum and thermal properties from given force constants (12 atoms): 6 s on 4 vCPUs (AMD EPYC).", "phonopy, phonon density of states from given force constants (12 atoms): 4 s on 4 vCPUs (AMD EPYC).", "phonopy, phonon dispersion from given force constants (12 atoms): 2 s on 4 vCPUs (AMD EPYC).", "Together these used 3.2 vCPU-hours."]}}